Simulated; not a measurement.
{"series": "S adatoms on metals' bcc (100) faces", "what_changes": "the substrate's metal", "about": "These values are gathered from the members' own records, and the series may have further members that aren't given here. A pair of members is compared in the methods that have both. The methods disagree on it if two put it in opposite orders, each by more than any stated margin, and it's otherwise too close to tell if one is within that margin. Signs are counted likewise. A percentage is null where the mean size is within the margin. Agreement between methods doesn't show that they're right.", "quantities": [{"quantity": "barrier for hopping, in the easiest direction, in eV", "methods_and_checks": ["Plane-wave PAW in the DFT code. Sites and paths were searched on a learned potential that was corrected to each member's first method, and were converged in every semilocal one, while any hybrid's values are single points. A barrier for hopping is the highest saddle on the lowest route that was found from the adatom's lowest site to a copy of it, less that site's energy. On flat faces, mostly of metals, r²SCAN+rVV10's barriers have a median error of 26% against 87 measurements, which misses our mark of 20%."], "members": [{"member": "Nb(100)", "r²SCAN+rVV10": 1.485, "PBEsol": 1.517, "RPBE": 1.19}, {"member": "Mo(100)", "note": "Its own record lists a doubt.", "PBEsol": 1.09, "r²SCAN+rVV10": 1.002, "RPBE": 0.83}, {"member": "Ta(100)", "r²SCAN+rVV10": 1.472, "PBEsol": 1.491, "RPBE": 1.158}, {"member": "W(100)", "note": "Its own record lists a doubt.", "r²SCAN+rVV10": 0.771, "PBEsol": 0.857, "RPBE": 0.549}], "agreement": {"margin": 0.02, "all methods": {"on_each_member's_sign": {"agree": 4, "disagree": 0}, "on_each_pair's_order": {"agree": 5, "disagree": 0, "too_close_to_tell": 1}}, "PBEsol against r²SCAN+rVV10": {"on_each_member's_sign": {"agree": 4, "disagree": 0}, "on_each_pair's_order": {"agree": 5, "disagree": 0, "too_close_to_tell": 1}, "mean_difference": 0.0562, "mean_absolute_difference_as_percent_of_the_mean_size": 4.8, "mean_absolute_difference_in_changes_between_members_as_percent_of_their_mean_size": 10.0}, "RPBE against r²SCAN+rVV10": {"on_each_member's_sign": {"agree": 4, "disagree": 0}, "on_each_pair's_order": {"agree": 5, "disagree": 0, "too_close_to_tell": 1}, "mean_difference": -0.251, "mean_absolute_difference_as_percent_of_the_mean_size": 21.2, "mean_absolute_difference_in_changes_between_members_as_percent_of_their_mean_size": 19.1}}}, {"quantity": "adsorption energy, in eV", "methods_and_checks": ["Plane-wave PAW in the DFT code. Sites and paths were searched on a learned potential that was corrected to each member's first method, and were converged in every semilocal one, while any hybrid's values are single points. An adsorption energy is from the clean slab and the free atom, and is negative where the atom binds. Against 26 measured adsorption energies of metal atoms, nearly all on metals, r²SCAN+rVV10's median error is 26% (0.53 eV; always guessing the measured median gives 15%), and it binds too strongly in 21. That misses our mark of 10%."], "members": [{"member": "Nb(100)", "r²SCAN+rVV10": -7.576, "PBEsol": -7.705, "RPBE": -6.676}, {"member": "Mo(100)", "note": "Its own record lists a doubt.", "PBEsol": -7.306, "r²SCAN+rVV10": -6.965, "RPBE": -6.233}, {"member": "Ta(100)", "r²SCAN+rVV10": -7.535, "PBEsol": -7.621, "RPBE": -6.602}, {"member": "W(100)", "note": "Its own record lists a doubt.", "r²SCAN+rVV10": -6.868, "PBEsol": -7.054, "RPBE": -5.97}], "agreement": {"margin": 0.02, "all methods": {"on_each_member's_sign": {"agree": 4, "disagree": 0}, "on_each_pair's_order": {"agree": 6, "disagree": 0}}, "PBEsol against r²SCAN+rVV10": {"on_each_member's_sign": {"agree": 4, "disagree": 0}, "on_each_pair's_order": {"agree": 6, "disagree": 0}, "mean_difference": -0.186, "mean_absolute_difference_as_percent_of_the_mean_size": 2.6, "mean_absolute_difference_in_changes_between_members_as_percent_of_their_mean_size": 30.5}, "RPBE against r²SCAN+rVV10": {"on_each_member's_sign": {"agree": 4, "disagree": 0}, "on_each_pair's_order": {"agree": 6, "disagree": 0}, "mean_difference": 0.866, "mean_absolute_difference_as_percent_of_the_mean_size": 12.0, "mean_absolute_difference_in_changes_between_members_as_percent_of_their_mean_size": 22.5}}}]}